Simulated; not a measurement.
{"formula": "CdAl4P4Se", "space_group": "R3m", "property": "a calculation that gave no result", "of": {"calculation": "a switching path"}, "method": {"name": "a switching path, for the crystal as relaxed in r²SCAN", "program": "The DFT code for the ground state"}, "notes": ["The remaining notes are on the crystal's structure and ground state.", "The gap in r²SCAN is typically 20 to 30% too narrow, by our tests."], "structure": {"cell": {"a": 3.923, "c": 49.153}, "sites": [["Cd", "3a", 0, 0, 0], ["Al", "3a", 0, 0, 0.1938], ["Al", "3a", 0, 0, 0.3992], ["Al", "3a", 0, 0, 0.5909], ["Al", "3a", 0, 0, 0.7965], ["P", "3a", 0, 0, 0.0507], ["P", "3a", 0, 0, 0.2423], ["P", "3a", 0, 0, 0.4477], ["P", "3a", 0, 0, 0.845], ["Se", "3a", 0, 0, 0.6396]], "relaxed_in": "r²SCAN", "starting_structure": "a calculated one, made by putting other elements into a structure from the Materials Project or the Crystallography Open Database and relaxing it with the learned potential PET-OMat"}, "ground_state": {"method": "r²SCAN", "program": "dft", "energy_above_hull_meV_per_atom": 32, "magnetic_order": "none"}, "notes_on_the_results": {"notes": ["The polarisation would be the change from a reference, a non-polar structure halfway to the reversed crystal, and each one that DFT was given couldn't be relaxed, or changed too far as it relaxed. The search found only far references, which take a large shear, or a shift of over 1.2 Å for some atom or 0.56 Å as a root mean square. A real crystal may well not switch by so long a route."]}, "run_times": {"this_calculation": ["r²SCAN relaxation (10 atoms, 48 k-points, 16 steps): 24 s on 4 vCPUs (AMD EPYC).", "r²SCAN relaxation (10 atoms, 256 k-points, 8 steps): 20 s on 16 vCPUs (AMD EPYC).", "r²SCAN single point (10 atoms, 588 k-points): 11 s on 16 vCPUs (AMD EPYC).", "Together these used 9.9 vCPU-minutes."]}}